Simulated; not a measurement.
{"formula": "LuPt", "space_group": "Pnma", "property": "electric field gradients and quadrupole couplings", "method": {"name": "r²SCAN", "program": "dft", "known_error": "These runs use's own PAW data, which differ from the ground state's."}, "notes": ["The gradients are for atoms at rest. Vzz is the tensor's principal value of largest size. A coupling is the size of eQVzz/h, for the isotope's tabulated quadrupole moment Q (Stone, IAEA, INDC(NDS)-0833, 2021).", "Spin–orbit coupling is left out, which can move the gradients at and beside Lu and Pt. In our tests it moved some heavy elements' by next to nothing, and Bi's in Bi₂Se₃ by over half.", "We haven't compared a gradient at Pt with measurement, so the known error doesn't cover it."], "caution": "Some of these results are doubtful; see the notes after them.", "structure": {"cell": {"a": 6.85, "b": 4.416, "c": 5.474}, "sites": [["Lu", "4c", 0.1814, 0.25, 0.1413], ["Pt", "4c", 0.0434, 0.25, 0.6565]], "relaxed_in": "r²SCAN", "starting_structure": "a calculated one from the Materials Project"}, "values": {"sites": {"Lu": {"Vzz_1e21_V_per_m2": -9.0, "asymmetry": 0.97, "isotope": "175Lu", "quadrupole_coupling_size_MHz": 759, "highest_NQR_line_MHz": 146}, "Pt": {"Vzz_1e21_V_per_m2": 16.3, "asymmetry": 0.9, "Vzz_axis": "at 88° to its shortest bond (to Lu)"}}}, "ground_state": {"method": "r²SCAN", "program": "dft", "energy_above_hull_meV_per_atom": 0, "magnetic_order": "none"}, "notes_on_the_results": {"notes": ["By Löwdin's projections in the DFT code, Pt's d orbitals hold 9.04 electrons, and dxy + dx²−y² − (dxz + dyz)/2 − dz² is −0.04, with z along the axis of Vzz. These counts move charge from anions to cations, so they compare only between sites with like neighbours, and to about 0.03 electron. A positive imbalance makes Vzz more positive, but uneven p orbitals, which aren't counted, often outweigh it.", "The gradient at Pt is what is left of large parts that cancel.", "At Lu, a coarser mesh of k-points may change the gradient by up to a quarter, or by 0.04 × 10²¹ V/m² where it is small.", "Where the asymmetry is near 1, Vzz's sign and axis say little."]}, "run_times": {"this_property": ["r²SCAN single point with electric field gradients (8 atoms, 2,376 k-points): 36 s on 16 vCPUs (Intel Xeon).", "r²SCAN single point with electric field gradients on a coarser k-mesh as a check (8 atoms, 1,120 k-points): 2.0 min on 4 vCPUs (Intel Xeon).", "r²SCAN single point (8 atoms, 540 k-points): 62 s on 4 vCPUs (AMD EPYC).", "Together these used 22 vCPU-minutes."]}}